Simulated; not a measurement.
{"formula": "Li3ScCd4", "space_group": "P4/mmm", "property": "optical response and colour of a metal", "method": {"name": "r²SCAN", "program": "dft", "known_error": "In our tests on 21 metals, its reflectance near 633 nm missed the measured one by 4 percentage points in the median, but by 19 to 28 in copper, TiN and AuAl₂, and in an earlier test by 38 in VN."}, "notes": ["The spectrum is that of independent particles, without local fields or spin–orbit coupling. The free electrons' damping isn't calculated, but taken as 0.1 eV. The transitions between bands are smeared by 0.1 eV, and their lifetimes, which would smooth peaks and dips, are left out.", "A reflectance is a flat surface's at normal incidence, and the colour is that of its mirror reflection in daylight. They and ε are means over polarisations. The film is free-standing and has that mean ε, and the sunlight is AM1.5G. The sphere is far smaller than the wavelength, and a value for a range is a mean over photon energy. The dip is the lowest clear local minimum from 390 to 750 nm, and its place is only rough.", "These are the figures of the magnetic order that is given, and can change much with that order. The plasma energy and colour can be far off if the moments are false.", "The lowest plasmon is taken as the first energy at which ε₁ rises through zero with an ε₂ under 2, or under 5 if that zero is sharp. The strongest peak of energy loss can lie far higher. Over 8 eV ε₁ often grazes zero, so the plasmon can be many eV wide, and another zero could have counted. Its energy hasn't been tested against measurement."], "caution": "The crystal's structure or ground state is in some doubt; see the notes after the results.", "structure": {"cell": {"a": 3.29, "c": 13.916}, "sites": [["Li", "1a", 0, 0, 0], ["Li", "2g", 0, 0, 0.2379], ["Sc", "1b", 0, 0, 0.5], ["Cd", "2h", 0.5, 0.5, 0.119], ["Cd", "2h", 0.5, 0.5, 0.3556]], "relaxed_in": "r²SCAN", "starting_structure": "a calculated one from the Alexandria database"}, "values": {"unscreened_plasma_energy_of_free_electrons_eV": 5.95, "least_unscreened_plasma_energy_over_polarisations_eV": 5.67, "polarisation_of_plasmon_and_onset": "none, as they are those of the mean ε", "lowest_plasmon_eV": 10.49, "interband_onset_eV": null, "reflectance_percent": {"450 nm": 68, "550 nm": 61, "633 nm": 63, "650 nm": 64}, "permittivity_at_633_nm": {"ε1": -8.6, "ε2": 14}, "dip_in_reflectance": {"wavelength_nm": 570, "reflectance_percent": 60}, "interband_ε2": {"0.5 eV": 84, "0.75 eV": 35, "1 eV": 24, "1.25 eV": 21, "1.5 eV": 15, "2 eV": 13, "3 eV": 7.3, "5 eV": 2.4}, "plasmonic_quality_−ε1/ε2_at_633_nm": 0.63, "colour_CIELAB": {"L*": 83, "a*": 2, "b*": -5, "C*": 5}, "sunlight_absorbed_by_an_opaque_piece_percent": 27, "daylight_through_a_10_nm_film_percent": 28, "width_of_hyperbolic_range_eV": 0.0, "absorption_of_a_small_sphere_in_water_um2_per_um3": {"400 to 700 nm": 18, "700 to 1350 nm": 4.3}, "mean_interband_ε2_from_800_to_2500_nm": 30}, "ground_state": {"method": "r²SCAN", "program": "dft", "energy_above_hull_meV_per_atom": 21, "magnetic_order": "ferromagnetic", "kind_of_order_is_decided_in_this_method": false}, "notes_on_the_results": {"notes": ["The free electrons' plasma energy is 5.95 eV (6.1 across c and 5.7 along c). With the transitions between bands, the lowest plasmon lies at 10.49 eV, where the mean ε₁ rises through zero and ε₂, with the free electrons' part, is 0.75.", "Up to 8 eV, the mean ε₂ of the transitions between bands has a local peak of 2.9 at 5.9 eV. It is already over 1 at 0.3 eV, the lowest energy that is looked at, so no onset is given. A clear window, in which it stays under 1 just above the plasmon, is looked for only where the plasmon lies under 5 eV.", "At 633 nm, depending on the polarisation, it reflects 65% across c and 58% along c, a contrast of 7 points.", "Between 0.5 and 5 eV, a small sphere of it in water absorbs with its most prominent peak at 4.96 eV, where its cross-section for each volume is 201 μm² per μm³ and ε is −3.0 + 2.5i. The sphere's plasmon needs ε₁ near −3.5 and a small ε₂.", "The remaining notes are on the crystal's structure and ground state.", "The magnetic order is undecided, since the lowest states are too close to rank with confidence. DFT often gives a metal weak moments that the real one lacks, so this one's may not be real."]}, "run_times": {"this_property": ["r²SCAN single point with independent-particle optics (8 atoms, 576 k-points, 288-point k-mesh for the optics, 102 bands, k·p interpolation between the k-points, spin-polarised): 2.8 min on 4 vCPUs (Intel Xeon)."]}}